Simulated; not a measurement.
{"formula": "In3Ga4", "space_group": "I4/mmm", "property": "orbital make-up of the electronic states", "method": {"name": "r²SCAN, with Löwdin's projections of the states", "program": "our DFT code", "known_error": "In our tests on 61 crystals, our DFT code and VASP agreed within 0.05 eV on a centre and 1 point on a share nine times in ten, but another choice of orbitals often changes a share by 10 to 60% of itself, and typically moves a centre by 0.1 eV, or by 0.3 for an early metal's d and 0.7 for a metal's p."}, "notes": ["Our DFT code projects the states on free atoms' orbitals, made orthogonal by Löwdin's method, and our own script averages over energy, so counts and shares are approximate.", "A shell's centre is the mean energy of the middle 80% of its filled states, over all its element's atoms, and its marks are the means around their 10% and 90% points. Its count includes its share of the bonds, so a formally empty shell has one too.", "Energies are from the Fermi level, and states are counted down to −17 eV. A shell may have gaps between its marks, so its centre is a mean and needn't be a level. Weight in a distant band can pull a mark far out, and the centre too.", "Densities of states are of both spins, and are converged to about 5%, except beside narrow peaks and in dips. Those at the Fermi level are averaged over about 0.1 eV, so beside a steep edge they take in its tail.", "The rest of the states lies in shells that aren't named, such as most elements' outer s, or in no orbital, as between the atoms.", "These states are calculated without spin–orbit coupling, which would split In 5p."], "values": {"filled_shells": {"In 5s": {"electrons_per_atom": 1.2, "centre_eV": -4.48, "lower_mark_eV": -8.7, "upper_mark_eV": -1.0}, "In 5p": {"electrons_per_atom": 1.7, "centre_eV": -3.95, "lower_mark_eV": -8.6, "upper_mark_eV": -0.7}, "Ga 4s": {"electrons_per_atom": 1.3, "centre_eV": -5.15, "lower_mark_eV": -9.6, "upper_mark_eV": -1.2}, "Ga 4p": {"electrons_per_atom": 1.8, "centre_eV": -4.08, "lower_mark_eV": -8.8, "upper_mark_eV": -0.6}}, "states_at_the_fermi_level_per_eV_per_atom": 0.4, "mean_states_per_eV_per_atom_in_ranges_from_the_fermi_level": {"−1.5 to 0 eV": 0.4, "−0.3 to 0 eV": 0.38, "0 to 0.3 eV": 0.39, "0 to 1.5 eV": 0.42}, "shares_at_the_fermi_level_percent": {"Ga 4p": 39, "In 5p": 28, "Ga 4s": 16, "In 5s": 14, "the rest": 3}, "states_at_the_fermi_level_per_eV_per_atom_of_its_element": {"In 5s": 0.13, "In 5p": 0.26, "Ga 4s": 0.11, "Ga 4p": 0.27}}, "structure": {"cell": {"a": 3.237, "c": 28.806}, "sites": [["In", "2a", 0, 0, 0], ["In", "4e", 0, 0, 0.2937], ["Ga", "4e", 0, 0, 0.1328], ["Ga", "4e", 0, 0, 0.4249]], "relaxed_in": "r²SCAN", "starting_structure": "a calculated one from the Alexandria database"}, "ground_state": {"method": "r²SCAN", "program": "our DFT code", "energy_above_hull_meV_per_atom": 102, "magnetic_order": "none"}, "notes_on_the_results": {"notes": ["Within 1.5 eV of the Fermi level the density of states, per eV and atom and averaged over about 0.1 eV, is highest (0.45) at +0.60 eV. Within 1.5 eV of the Fermi level it is lowest (0.36) at −1.30 eV."]}, "run_times": {"this_property": ["Our DFT code, r²SCAN single point with density of states (7 atoms, 11×11×11 k-mesh, 20×20×20 k-mesh for the density of states): 28 s on 16 vCPUs (AMD EPYC)."]}}